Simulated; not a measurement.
{"formula": "K2AmF6", "space_group": "Immm", "property": "orbital make-up of the electronic states", "method": {"name": "r²SCAN, with Löwdin's projections of the states", "program": "our DFT code", "known_error": "In our tests on 61 crystals, our DFT code and VASP agreed within 0.05 eV on a centre and 1 point on a share nine times in ten, but another choice of orbitals often changes a share by 10 to 60% of itself, and typically moves a centre by 0.1 eV, or by 0.3 for an early metal's d and 0.7 for a metal's p."}, "notes": ["Our DFT code projects the states on free atoms' orbitals, made orthogonal by Löwdin's method, and our own script averages over energy, so counts and shares are approximate.", "A shell's centre is the mean energy of the middle 80% of its filled states, over all its element's atoms, and its marks are the means around their 10% and 90% points. Its count includes its share of the bonds, so a formally empty shell has one too.", "What a shell has below the lowest energy that is counted, as in the 2s bands of N, O and F, is left out, so its count can be short.", "Energies are from the valence-band top, and states are counted down to −12 eV, or −17 for K 3p. A shell may have gaps between its marks, so its centre is a mean and needn't be a level. Weight in a distant band can pull a mark far out, and the centre too.", "In reality the 5f states of Am are much changed by spin–orbit coupling and by correlation, which are left out, so their figures are only a rough guide.", "The shares of the highest filled and the lowest empty state are means over any states that are degenerate with them. Those within 0.3 eV can differ, since a flatter band nearby can outweigh that state.", "The rest of the states lies in shells that aren't named, such as most elements' outer s, or in no orbital, as between the atoms. Most metals' empty p shells aren't projected on, so their neighbours' counts and shares take in part of that weight.", "The d shell of Am is wide enough to take in part of the neighbours' states, so its weight in the filled states can be too high.", "The remaining notes are on the crystal's structure and ground state.", "Nearly all the compounds of Am from which the hull is built are copies of like elements' compounds, so a missing competing phase is likelier than usual.", "A partly filled 5f shell has several states in r²SCAN, and a calculation can end in one that is up to 0.1 eV per atom above the lowest, with another gap and another ranking of the magnetic orders. In our tests against measurement, r²SCAN bound trivalent americium too weakly, by about 0.8 eV for each Am atom, and tetravalent by 0.4. So it can make americium divalent where it really isn't.", "r²SCAN puts the filled 5f levels of americium too high and the empty ones too low, so the real gap may be much wider than r²SCAN's, as it was by 1.5 to 2 eV in our tests of three dioxides.", "With spin–orbit coupling a gap in r²SCAN is usually too narrow, so it needn't be nearer the real one than the gap without.", "r²SCAN can choose the wrong magnetic order, or give one to a crystal that really has none."], "caution": "The crystal's structure or ground state is in some doubt; see the notes after the results.", "values": {"filled_shells": {"K 3p": {"electrons_per_atom": 6.0, "centre_eV": -10.45, "lower_mark_eV": -10.5, "upper_mark_eV": -10.4}, "Am 6d": {"electrons_per_atom": 1.1, "centre_eV": -3.65, "lower_mark_eV": -4.1, "upper_mark_eV": -2.9}, "Am 5f": {"electrons_per_atom": 5.7, "centre_eV": -0.96, "lower_mark_eV": -3.1, "upper_mark_eV": 0.0}, "F 2p": {"electrons_per_atom": 5.6, "centre_eV": -2.69, "lower_mark_eV": -3.8, "upper_mark_eV": -1.7}}, "shares_within_0.3_eV_of_the_valence_band_top_percent": {"Am 5f": 82, "F 2p": 16, "the rest": 2}, "shares_within_0.3_eV_of_the_conduction_band_bottom_percent": {"Am 5f": 82, "F 2p": 16, "the rest": 2}, "shares_of_the_highest_filled_state_percent": {"Am 5f": 75, "F 2p": 23, "the rest": 2}, "shares_of_the_lowest_empty_state_percent": {"Am 5f": 83, "F 2p": 14, "the rest": 3}}, "structure": {"cell": {"a": 4.078, "b": 6.087, "c": 12.131}, "sites": [["K", "4i", 0, 0, 0.3345], ["Am", "2a", 0, 0, 0], ["F", "4h", 0, 0.2981, 0.5], ["F", "8l", 0, 0.2218, 0.1398]], "relaxed_in": "r²SCAN", "starting_structure": "a guess, made by putting other elements into another crystal's structure, with its cell estimated from like compounds, by learned potentials and a fit to DFT's volumes"}, "ground_state": {"method": "r²SCAN", "program": "our DFT code", "energy_above_hull_meV_per_atom": 0, "magnetic_order": "antiferromagnetic"}, "notes_on_the_results": {"notes": ["The highest energy at which K 3p holds most of the states is −10.34 eV, and the next band begins 6.20 eV above that.", "The remaining notes are on the crystal's structure and ground state.", "The ground state's moments on americium are the spins alone, without the orbital moments that spin–orbit coupling brings. The real moments on americium, and their order, may be quite different, or they may vanish."]}, "run_times": {"this_property": ["Our DFT code, r²SCAN single point with density of states (18 atoms, 100 k-points, 700-point k-mesh for the density of states, spin-polarised): 63 s on 16 vCPUs (Intel Xeon)."]}}